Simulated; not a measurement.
{"material": "amorphous Si₅₈B₂₁Ca₂₁ oxynitride with 29% N", "nominal_atomic_percent": {"B": 8.5, "Ca": 8.5, "N": 17.27, "O": 42.27, "Si": 23.47}, "how_its_cells_were_made": "The learned potential PET-MAD-S 1.6 cooled 6 melts of about 100 atoms (starting temperature 3900 to 4300 K) at 110 to 120 K/ps, with its pressure corrected to DFT's, to 45% of their starting temperature, and then to 300 K in a few ps. VASP, in r²SCAN+rVV10 without spin, then relaxed each glass's atoms and volume at 0 K. Springs kept the hot anions from pairing. So fast a quench leaves more disorder than a real glass has, and the composition may really crystallise or unmix.", "cell": "Number 2 of 6. One cell's values scatter about the glass's.", "atoms_in_the_cell": {"B": 8, "Ca": 9, "N": 18, "O": 42, "Si": 24}, "structure": {"method": "A learned potential's quench, last relaxed in r²SCAN+rVV10 by our DFT code.", "cubic_cell_side_angstrom": 10.88, "positions_angstrom": {"B": [[8.46, 8.2, 8.48], [0.69, 3.72, 10.82], [1.9, 4.39, 1.78], [5.08, 4.29, 0.09], [8.94, 0.75, 10.49], [9.22, 2.36, 4.92], [9.83, 9.81, 7.61], [2.28, 7.13, 2.07]], "Ca": [[6.67, 10.8, 7.57], [3.4, 1.74, 9.62], [3.98, 2.32, 5.73], [4.12, 10.02, 1.74], [0.34, 6.88, 9.28], [5.27, 6.96, 0.69], [7.39, 1.37, 3.16], [8.35, 3.85, 10.59], [6.56, 5.93, 8.47]], "N": [[10.26, 0.91, 9.8], [3.76, 10.87, 5.18], [4.55, 5.21, 10.05], [2.07, 5.21, 8.29], [9.13, 10.47, 0.49], [5.12, 2.82, 0.22], [9.35, 0.98, 4.65], [5.22, 8.94, 8.34], [10.19, 0.24, 7.16], [1.27, 1.38, 5.29], [10.58, 4.39, 10.01], [1.09, 7.99, 2.32], [0.8, 9.78, 5.31], [1.81, 0.33, 8.54], [1.62, 5.77, 2.03], [4.29, 3.53, 7.81], [0.55, 2.66, 7.65], [5.52, 0.48, 9.6]], "O": [[5.19, 8.91, 3.63], [4.07, 8.27, 5.99], [5.61, 9.04, 0.24], [6.37, 9.74, 5.45], [0.9, 10.6, 1.12], [1.34, 7.0, 6.05], [10.22, 3.25, 5.25], [9.88, 7.85, 5.2], [3.48, 7.58, 1.8], [8.22, 8.11, 1.38], [7.6, 9.96, 3.01], [6.42, 4.45, 6.42], [6.17, 0.66, 1.44], [8.55, 5.54, 5.32], [1.7, 4.24, 5.73], [3.35, 9.83, 10.23], [7.94, 2.96, 4.8], [4.31, 6.38, 7.72], [2.05, 10.36, 3.22], [10.75, 5.24, 7.46], [0.69, 9.21, 9.94], [10.08, 9.6, 2.78], [7.65, 3.31, 1.93], [7.57, 7.6, 4.1], [0.81, 3.65, 1.31], [1.7, 3.22, 9.98], [3.13, 3.84, 1.94], [2.52, 8.38, 8.24], [8.61, 9.6, 8.19], [6.51, 4.89, 3.81], [7.85, 1.57, 10.45], [5.21, 2.8, 2.97], [6.0, 1.87, 6.71], [7.58, 6.06, 10.7], [10.63, 8.66, 7.46], [9.79, 6.28, 3.14], [5.61, 4.88, 1.33], [6.96, 3.64, 8.76], [3.36, 1.21, 1.43], [7.91, 7.37, 7.68], [10.2, 6.66, 0.65], [9.11, 7.91, 9.7]], "Si": [[6.17, 1.34, 0.0], [8.69, 7.13, 0.18], [10.79, 10.46, 10.75], [0.81, 9.64, 2.44], [7.37, 4.46, 5.13], [4.68, 9.5, 5.15], [6.79, 8.99, 4.03], [6.32, 3.98, 2.48], [2.13, 10.81, 4.81], [4.05, 8.01, 7.62], [3.77, 4.98, 8.54], [4.13, 2.55, 1.67], [0.11, 6.61, 2.09], [0.32, 1.09, 8.31], [10.65, 0.35, 5.5], [5.96, 3.25, 7.56], [5.02, 9.75, 9.8], [8.73, 9.57, 1.87], [0.71, 4.05, 8.67], [8.96, 6.8, 4.44], [2.12, 9.71, 9.15], [0.34, 8.29, 5.96], [0.74, 2.89, 5.95], [1.31, 5.51, 6.75]]}}, "density": {"method": "The volume that VASP's r²SCAN+rVV10 gave after the learned potential's quench.", "known_error": "It was 4% from the measured density (root mean square) in 45 oxide glasses and dense films.", "g_per_cm3": 2.64}, "thermal_conductivity": {"method": "Calculated by the harmonic theory of Allen and Feldman, in r²SCAN+rVV10 without spin, by our plane-wave PAW DFT code. That relaxed the cell's atoms again at its volume, to 0.003 eV/Å, and found its force constants by perturbation theory, at 500 eV and Γ. They were interpolated to 4×4×4 wavevectors, with the long-ranged forces of the Born charges. A mode's diffusivity sums its couplings to the others by the heat flux, and we gave that sum's delta function a Gaussian's standard deviation of 1.5 meV, which is four spacings of the lower half of the modes. The modes have Bose–Einstein statistics, and the structure is frozen at every temperature. Anharmonicity, the long free paths of sound waves, any electrons' heat and a film's interfaces are left out.", "known_error": "It usually reads low, and it failed its check on films. For about 55 bulk oxide glasses at room temperature, it gave a median 0.8 of the measured value, and 0.65 to 1.1 for eight in ten. About a quarter of those were measured as diffusivities, which we multiplied by our own heat capacities. For 19 oxide and nitride films the median was 0.8 too, but that range was 0.5 to 1.6, and it predicted the changes between one laboratory's films no better than assuming none. In–Zn and In–Ga–Zn oxides read 0.45 to 0.75, and no oxide of Hf or Zr could be checked. Other temperatures are nearly unchecked, and the cold values can be much lower still, as Si₃N₄'s was at 100 K.", "at_300_k_w_per_m_k": 0.868, "along_x_y_and_z_at_300_k_w_per_m_k": [0.889, 0.965, 0.752], "by_temperature_w_per_m_k": {"100 K": 0.412, "150 K": 0.587, "200 K": 0.711, "250 K": 0.801, "300 K": 0.868, "400 K": 0.96, "500 K": 1.02, "600 K": 1.05}}, "dielectric_response": {"method": "Perturbation theory in r²SCAN+rVV10 by our DFT code, on a shifted 2×2×2 mesh, with the ions' part from the harmonic modes at Γ. One soft mode can dominate that part in a cell.", "known_error": "These weren't themselves checked against measurements. In 356 oxide cells both constants were a median 2% above those of a method in VASP, whose static constant erred by about 25% against measured oxides. That one was 1.6 to 1.8 times too high for five of nine films with much La or Zr, and only 0.4 to 0.6 of the four highest measured constants, those of Nb₂O₅, SrTa₂O₆, LaLuO₃ and a bismuth borate.", "electronic_dielectric_constant": 2.87, "static_dielectric_constant": 8.52, "mean_born_charges_e": {"B": 2.02, "Ca": 2.39, "N": -2.09, "O": -1.79, "Si": 3.13}}, "run_times": ["r²SCAN+rVV10 relaxation, perturbation theory with a field and Allen–Feldman sums in our DFT code (101 atoms): 430 s on 16 vCPUs (AMD EPYC)."]}